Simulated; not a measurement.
{"formula": "Y3Mg3AuZn2", "space_group": "P-62m", "property": "plasma frequency and Fermi velocity", "method": {"name": "r²SCAN", "program": "The DFT code and BoltzTraP2 26.3.1", "known_error": "In our tests on 28 metals, its plasma frequencies missed the measured ones by 13% in the median and were mostly too high, most of all in the magnets Fe and FeSn, at 1.7 and 2.6 times the measured."}, "notes": ["BoltzTraP2 interpolated the bands from 108 irreducible k-points. The sums over the Fermi surface are at 300 K, without spin–orbit coupling. The plasma frequency is Drude's, unscreened. All electrons are taken to have one mean free path λ, which isn't calculated. Correlations that make electrons heavier are left out."], "structure": {"cell": {"a": 7.505, "c": 4.186}, "sites": [["Y", "3f", 0.4113, 0, 0], ["Mg", "3g", 0.7556, 0, 0.5], ["Au", "1a", 0, 0, 0], ["Zn", "2d", "1/3", "2/3", 0.5]], "relaxed_in": "r²SCAN", "starting_structure": "a calculated one from the Open Quantum Materials Database"}, "values": {"plasma_frequency_eV": 3.47, "rms_fermi_velocity_1e5_m_per_s": 3.62, "resistivity_times_mean_free_path_1e-16_ohm_m2": 15.8, "lowest_plasma_frequency_eV": 2.64, "highest_plasma_frequency_eV": 4.71, "resistivity_times_mean_free_path_along_best_axis_1e-16_ohm_m2": 8.84, "resistivity_times_mean_free_path_along_worst_axis_1e-16_ohm_m2": 25.9}, "ground_state": {"method": "r²SCAN", "program": "dft", "energy_above_hull_meV_per_atom": 1, "magnetic_order": "none"}, "notes_on_the_results": {"notes": ["The plasma frequency is 2.64 eV in the ab plane and 4.71 along c, with a root mean square of 3.47. On their own k-mesh, these sums have 0.80 states per eV and atom at the Fermi level.", "The resistivity times λ is 25.9 × 10⁻¹⁶ Ω m² in the ab plane and 8.84 along c, with a harmonic mean of 15.8."]}, "run_times": {"this_property": ["r²SCAN single point with band energies (9 atoms, 270 k-points, bands at 42 k-points): 22 s on 4 vCPUs (AMD EPYC).", "r²SCAN single point with band energies, 2 runs (9 atoms, 270 k-points): 21 s (bands at 320 k-points) and 22 s (bands at 108 k-points) on 16 vCPUs (AMD EPYC).", "BoltzTraP2, band interpolation and Boltzmann transport, 2 runs (9 atoms, 6 bands): 3 s (42 irreducible k-points) and 4 s (108 irreducible k-points) on 4 vCPUs (Intel Xeon).", "Together these used 13 vCPU-minutes."]}}